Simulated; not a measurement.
{"formula": "Ag2ZnSiO4", "space_group": "I-4", "property": "surface energy and band edges", "of": {"face": "(1 0 1)", "terminations": ["ZnO, with O at 0.63 Å beneath it as cut", "Ag, with O at 0.71 Å beneath it as cut"]}, "method": {"name": "r²SCAN on a slab", "program": "dft"}, "notes": ["The cut breaks 12.4 Ag–O (2.36 to 2.41 Å) and 4.1 Zn–O (1.95 Å) bonds per nm², for the two new faces together.", "The slab's two sides differ, so its energy and stress are their means, and any pair of numbers is in the order of the terminations.", "The slab is bare and stoichiometric. A learned potential (PET-OMat) chose its cut.", "The remaining notes are on the crystal's structure and ground state.", "r²SCAN puts Cu's and Ag's filled d levels too high, so such a compound's gap is typically 0.8 to 1.5 eV too narrow, and can close."], "caution": "Some of these results are doubtful; see the notes after them.", "values": {"mean_surface_energy_J_per_m2": null, "ionisation_energy_eV": null, "electron_affinity_eV": null}, "structure": {"cell": {"a": 4.996, "c": 8.272}, "sites": [["Ag", "2a", 0, 0, 0], ["Ag", "2c", 0, 0.5, 0.25], ["Zn", "2b", 0, 0, 0.5], ["Si", "2d", 0, 0.5, 0.75], ["O", "8g", 0.1519, 0.2773, 0.6376]], "relaxed_in": "r²SCAN", "starting_structure": "a calculated one from the Alexandria database", "slab": {"atoms": 40, "thickness_A": 21.4, "surface_cell": {"a": 5.0, "b": 5.44, "gamma": 117.3}}}, "ground_state": {"method": "r²SCAN", "program": "dft", "energy_above_hull_meV_per_atom": 14, "magnetic_order": "none"}, "notes_on_the_results": {"notes": ["As cut, the slab has an electric field inside, from a polar cut or from charge that passes between its sides, and it wasn't relaxed. Another termination of this face needn't have one. Such a field tilts a slab's levels, and makes its energy depend on its thickness. So its figures are unreliable, and none is given as a value."], "on_the_method": {"known_error": "None applies, since it gives no value."}}, "run_times": {"this_property": ["The learned potential PET-OMat, first guess at the structure, which DFT may not use (8 atoms): 12 s on 4 vCPUs (Intel Xeon).", "The learned potential PET-OMat, screening and relaxations of candidate slabs, 5 runs (at most 128 atoms): from 84 s (1 face) to 8.8 min (14 faces) on 16 vCPUs, summing to 16 min.", "r²SCAN single point, 17 runs: from 13 s (16 atoms, 144 k-points) to 4.5 min (80 atoms, 66 k-points, cell with vacuum) on 16 vCPUs (AMD EPYC), summing to 21 min.", "r²SCAN single point, 7 runs: from 21 s (8 atoms, 288 k-points) to 36 s (40 atoms, 8 k-points, cell with vacuum) on 4 vCPUs (AMD EPYC), summing to 3.3 min.", "r²SCAN relaxation in a fixed cell, 4 runs (cell with vacuum): from 54 s (40 atoms, 15 k-points, 7 steps) to 78 s (80 atoms, 12 k-points, 7 steps) on 16 vCPUs (AMD EPYC), summing to 4.3 min.", "r²SCAN single point with band energies, 2 runs (cell with vacuum): 94 s (64 atoms, 24 k-points, bands at 22 k-points) and 97 s (80 atoms, 16 k-points, bands at 16 k-points) on 16 vCPUs (AMD EPYC).", "r²SCAN single point with band energies (8 atoms, 6×6×6 k-mesh, bands at 1 k-point): 9 s on 4 vCPUs (AMD EPYC).", "HSE06 single point with band energies (8 atoms, 6×6×6 k-mesh, bands at 1 k-point): 14 s on 16 vCPUs (AMD EPYC).", "HSE06 single point, 2 runs (cell with vacuum): 96 s (40 atoms, 8 k-points) and 2.0 min (48 atoms, 6 k-points) on 16 vCPUs (AMD EPYC).", "Together these used 13 vCPU-hours.", "These runs were for 6 cuts of its faces together."]}}